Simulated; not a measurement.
{"formula": "CaCrF6", "space_group": "R-3", "property": "phonon spectrum", "method": {"name": "harmonic phonons by finite displacements in r²SCAN+U", "program": "The DFT code for the forces and phonopy 4.13 for the interpolation, with our own scripts for the force constants and sums", "known_error": "In our tests of r²SCAN on magnetic insulators, mostly with a U, the highest optical frequency at Γ, without any longitudinal shift, was typically 1% from the measured one and at worst 35% (17 crystals), and the entropy, which lacks the spins' part, up to 22% too low (4)."}, "notes": ["The force constants are from frozen waves at 4 distinct wavevectors, on a superlattice that is at least 10 Å across.", "The LO–TO splitting is from Born charges and ε∞ found by perturbation theory with PBEsol+U, on the crystal as relaxed in PBEsol+U, with a U of 2.8 eV on Cr, so the longitudinal modes and the highest frequency are less sure than the rest.", "The optical frequencies at Γ are without the shift of the longitudinal modes.", "The sums over the modes are given whether or not the crystal survives to each temperature, and leave out anharmonicity, thermal expansion and the spins' part.", "An instability between the calculated wavevectors could be missed, as could a weak one to a uniform strain.", "The Debye temperature is that of a Debye spectrum with the same mean frequency, and can lie far from the usual one, which rests on the sound waves.", "The dispersion's lines are in the reciprocal axes of the conventional cell, and run from Γ up to the wave that doubles the primitive cell. A point with * is interpolated, which is least sure for the lowest branches, and can make a real mode imaginary. At ζ = 0 the longitudinal modes have their shift for that direction.", "Wavevectors q are in the reciprocal axes of the conventional cell.", "The remaining notes are on the crystal's structure and ground state.", "In our tests on five chlorides and bromides, the gap in r²SCAN with a U was up to 1.5 eV too narrow. We have tested no fluoride, whose gap may be several eV too narrow.", "r²SCAN+U can choose the wrong magnetic order, or give one to a crystal that really has none."], "caution": "The crystal's structure or ground state is in some doubt; see the notes after the results.", "values": {"has_imaginary_modes": false, "highest_frequency_cm-1": 709, "optical_frequencies_at_gamma_cm-1": [100, 100, 154, 154, 162, 180, 227, 227, 263, 287, 301, 301, 338, 358, 358, 409, 409, 578, 578, 581, 632], "highest_longitudinal_frequency_at_gamma_cm-1": 709, "frequencies_at_zone_boundary_cm-1": {"q = (0, 1/2, 1)": [40, 48, 71, 92, 101, 142, 162, 167, 171, 224, 231, 266, 270, 293, 300, 344, 363, 370, 397, 502, 590, 598, 627, 631], "q = (1/2, 0, 1/2)": [54, 61, 66, 102, 108, 124, 186, 197, 200, 209, 252, 263, 284, 309, 310, 320, 343, 351, 389, 426, 581, 592, 634, 690], "q = (0, 0, 3/2)": [62, 62, 83, 99, 99, 129, 192, 192, 201, 201, 249, 260, 305, 305, 318, 332, 341, 341, 392, 392, 585, 585, 635, 704]}, "dispersion_cm-1": {"(ζ, 0, 0)": {"ζ = 0": [0, 0, 0, 100, 100, 154, 162, 170, 180, 227, 257, 263, 287, 301, 301, 338, 358, 377, 409, 409, 578, 581, 632, 705], "ζ = 3/8*": [43, 64, 69, 91, 106, 130, 171, 182, 207, 216, 242, 269, 278, 302, 317, 322, 351, 357, 402, 423, 583, 593, 632, 686], "ζ = 3/4*": [43, 64, 65, 100, 111, 120, 169, 189, 200, 218, 247, 262, 289, 306, 313, 321, 344, 359, 406, 418, 584, 601, 632, 678], "ζ = 9/8*": [50, 62, 76, 97, 104, 127, 169, 179, 204, 223, 239, 268, 297, 301, 314, 325, 349, 356, 396, 412, 585, 588, 634, 694], "ζ = 3/2": [40, 48, 71, 92, 101, 142, 162, 167, 171, 224, 231, 266, 270, 293, 300, 344, 363, 370, 397, 502, 590, 598, 627, 631]}, "(ζ, ζ, 0)": {"ζ = 0": [0, 0, 0, 100, 100, 154, 162, 170, 180, 227, 257, 263, 287, 301, 301, 338, 358, 377, 409, 409, 578, 581, 632, 705], "ζ = 1/6*": [32, 52, 68, 94, 99, 138, 163, 185, 195, 217, 260, 261, 281, 303, 310, 329, 351, 362, 404, 415, 581, 591, 632, 692], "ζ = 1/4*": [48, 61, 64, 102, 107, 123, 163, 192, 204, 214, 253, 260, 276, 307, 313, 324, 343, 360, 399, 431, 583, 603, 631, 675], "ζ = 1/3*": [53, 59, 61, 103, 110, 117, 163, 184, 198, 223, 240, 260, 274, 302, 308, 327, 349, 361, 398, 458, 585, 614, 630, 649], "ζ = 1/2": [40, 48, 71, 92, 101, 142, 162, 167, 171, 224, 231, 266, 270, 293, 300, 344, 363, 370, 397, 502, 590, 598, 627, 631]}, "(0, 0, ζ)": {"ζ = 0": [0, 0, 0, 100, 100, 154, 154, 162, 202, 227, 227, 287, 293, 301, 301, 358, 358, 358, 409, 409, 578, 578, 632, 708], "ζ = 3/8*": [28, 28, 37, 99, 99, 151, 157, 157, 212, 226, 226, 284, 296, 301, 301, 356, 356, 356, 407, 407, 579, 579, 632, 708], "ζ = 3/4*": [49, 49, 67, 97, 97, 136, 165, 165, 222, 222, 228, 277, 302, 302, 302, 349, 350, 350, 400, 400, 582, 582, 633, 706], "ζ = 9/8*": [60, 60, 81, 98, 98, 129, 179, 179, 212, 212, 241, 267, 304, 304, 310, 339, 344, 344, 394, 394, 584, 584, 635, 704], "ζ = 3/2": [62, 62, 83, 99, 99, 129, 192, 192, 201, 201, 249, 260, 305, 305, 318, 332, 341, 341, 392, 392, 585, 585, 635, 704]}}, "density_of_states": {"bin_width_cm-1": 40, "percent_of_modes": [1, 11, 10, 3, 10, 8, 9, 10, 10, 5, 4, 2, 0, 0, 7, 7, 2, 1]}, "mean_frequency_cm-1": 293, "mean_frequency_by_element_cm-1": {"Ca": 216, "Cr": 384, "F": 290}, "debye_temperature_of_the_mean_frequency_K": 562, "widest_gap_cm-1": 76, "branch_groups": [{"branches": 3, "range_cm-1": [0, 83], "kinetic_energy_percent": {"F": 69, "Ca": 17, "Cr": 14}}, {"branches": 15, "range_cm-1": [90, 377], "kinetic_energy_percent": {"F": 76, "Ca": 16}}, {"branches": 2, "range_cm-1": [389, 502], "kinetic_energy_percent": {"F": 97}}, {"branches": 4, "range_cm-1": [578, 709], "kinetic_energy_percent": {"F": 66, "Cr": 33}}], "zero_point_energy_meV_per_atom": 54.5, "vibrational_free_energy_meV_per_atom": {"50 K": 54, "100 K": 51, "200 K": 38, "298 K": 17, "600 K": -88, "1000 K": -283}, "vibrational_entropy_J_per_K_mol_atoms": {"50 K": 2.8, "100 K": 7.7, "200 K": 17.3, "298 K": 24.8, "600 K": 40.4, "1000 K": 52.8}, "isochoric_heat_capacity_J_per_K_mol_atoms": {"50 K": 4.6, "100 K": 10.1, "200 K": 17.2, "298 K": 20.5, "600 K": 23.6, "1000 K": 24.4}, "isochoric_specific_heat_at_298_K_J_per_g_K": 0.797, "mean_on_site_force_constant_N_per_m": {"Ca": 135, "Cr": 611, "F": 130}, "rms_displacement_along_one_axis_at_298_K_Å": {"Ca": 0.135, "Cr": 0.118, "F": 0.164}, "rms_displacement_along_one_axis_at_0_K_Å": {"Ca": 0.054, "Cr": 0.044, "F": 0.072}, "rms_displacement_by_axis_at_298_K_Å": {"Ca": {"c": 0.122, "perpendicular to c": 0.141}, "Cr": {"c": 0.105, "perpendicular to c": 0.124}, "F": {"c": 0.16, "perpendicular to c": 0.166}}}, "structure": {"cell": {"a": 5.273, "c": 14.243}, "sites": [["Ca", "3a", 0, 0, 0], ["Cr", "3b", 0, 0, 0.5], ["F", "18f", -0.019, 0.2718, 0.4255]], "relaxed_in": "r²SCAN+U (U = 1 eV on Cr)", "starting_structure": "a measured one from the Crystallography Open Database"}, "ground_state": {"method": "r²SCAN+U", "program": "dft", "energy_above_hull_meV_per_atom": 0, "magnetic_order": "ferromagnetic", "kind_of_order_is_decided_in_this_method": false}, "notes_on_the_results": {"notes": ["The zone's boundary is listed only where a wave doubles the cell. The softest mode there has 52% of its kinetic energy on F, 27% on Cr and 21% on Ca, and moves the atoms mostly perpendicular to c.", "The forces are those of its calculated ferromagnetic order at 0 K.", "The remaining notes are on the crystal's structure and ground state.", "The magnetic order is undecided, since the lowest states are too close to rank with confidence.", "The gap depends on the order: in r²SCAN+U and on the same k-points, another state, with opposed spins and no net moment, has a gap that is 0.10 eV wider."]}, "run_times": {"this_property": ["r²SCAN+U single point (8 atoms, 6×6×6 k-mesh, spin-polarised): 14 s on 4 vCPUs (AMD EPYC).", "r²SCAN+U single point, 42 runs (spin-polarised): from 15 s (8 atoms, 6×6×6 k-mesh) to 45 s (16 atoms, 108 k-points) on 16 vCPUs (AMD EPYC), summing to 20 min.", "PBEsol+U single point, 5 runs (8 atoms, spin-polarised): from 6 s (98 k-points) to 12 s (7×7×7 k-mesh) on 4 vCPUs (AMD EPYC), summing to 38 s.", "PBEsol+U search for the lowest filling of the orbitals, 2 runs (8 atoms, 25 k-points, spin-polarised, light settings): 3 to 10 s each on 4 vCPUs (AMD EPYC).", "PBEsol+U relaxation (8 atoms, 98 k-points, spin-polarised, 8 steps): 13 s on 4 vCPUs (AMD EPYC).", "PBEsol+U single point with band energies, 2 runs (8 atoms, 7×7×7 k-mesh, spin-polarised): 14 s (bands at 63 k-points) and 16 s (bands at 90 k-points) on 4 vCPUs (AMD EPYC).", "PBEsol+U DFPT permittivity and Born charges with their ground state (8 atoms, 6×6×6 k-mesh, 6×6×6 k-mesh for the field's response in a reduced basis, 800-point k-mesh for the sum of the electric susceptibility, spin-polarised): 92 s on 16 vCPUs (AMD EPYC).", "phonopy, phonon spectrum and thermal properties from given force constants (8 atoms): 3 s on 4 vCPUs (Intel Xeon).", "phonopy, phonon density of states from given force constants (8 atoms): 2 s on 4 vCPUs (Intel Xeon).", "phonopy, phonon dispersion from given force constants (8 atoms): 1 s on 4 vCPUs (Intel Xeon).", "Together these used 5.7 vCPU-hours."]}}